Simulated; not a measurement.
{"formula": "Eu2BN2Br", "space_group": "R-3m", "property": "phonon spectrum", "method": {"name": "harmonic phonons by finite displacements in r²SCAN", "program": "The DFT code for the forces and phonopy 4.13 for the interpolation, with our own scripts for the force constants and sums", "known_error": "In our tests of r²SCAN on magnetic insulators, mostly with a U, the highest optical frequency at Γ, without any longitudinal shift, was typically 1% from the measured one and at worst 35% (17 crystals), and the entropy, which lacks the spins' part, up to 22% too low (4)."}, "notes": ["The force constants are from frozen waves at 4 distinct wavevectors, on a superlattice that is at least 8 Å across. The softest waves were calculated again with more k-points.", "On a superlattice under 10 Å across the displacements may be off by 5% or more, since it has few of the long waves on which they rest.", "The sums over the modes are given whether or not the crystal survives to each temperature, and leave out anharmonicity, thermal expansion and the spins' part.", "An instability between the calculated wavevectors could be missed, as could a weak one to a uniform strain.", "The Debye temperature is that of a Debye spectrum with the same mean frequency, and can lie far from the usual one, which rests on the sound waves.", "The dispersion's lines are in the reciprocal axes of the conventional cell, and run from Γ up to the wave that doubles the primitive cell. A point with * is interpolated, which is least sure for the lowest branches, and can make a real mode imaginary. On a superlattice under 10 Å across, a low mode with * can be off by half or more, as one was in our test of HfVGe. Without the LO–TO splitting, its longitudinal modes may be too low at ζ = 0, and any interpolated point is less sure.", "Wavevectors q are in the reciprocal axes of the conventional cell.", "The remaining notes are on the crystal's structure and ground state.", "r²SCAN can make the volume of a compound of divalent Eu 5% too small.", "r²SCAN puts europium's filled 4f states too high, so the real gap may be much wider than r²SCAN's.", "r²SCAN can choose the wrong magnetic order, or give one to a crystal that really has none."], "caution": "Some of these results are doubtful; see the notes after them.", "values": {"has_imaginary_modes": false, "highest_frequency_cm-1": 1757, "optical_frequencies_at_gamma_cm-1": [42, 42, 76, 76, 105, 120, 237, 273, 273, 300, 300, 568, 568, 1032, 1730], "frequencies_at_zone_boundary_cm-1": {"q = (0, 0, 3/2)": [23, 23, 34, 34, 61, 74, 76, 76, 133, 257, 274, 274, 299, 299, 568, 568, 1031, 1757], "q = (0, 1/2, 1)": [48, 60, 74, 75, 85, 102, 106, 114, 139, 216, 262, 291, 300, 346, 560, 567, 1034, 1682], "q = (1/2, 0, 1/2)": [62, 65, 65, 67, 87, 105, 111, 113, 134, 216, 262, 290, 302, 343, 560, 567, 1033, 1682]}, "dispersion_cm-1": {"(ζ, 0, 0)": {"ζ = 0": [0, 0, 0, 42, 42, 76, 76, 105, 120, 237, 273, 273, 300, 300, 568, 568, 1032, 1730], "ζ = 3/8*": [57, 61, 64, 66, 84, 102, 106, 112, 128, 218, 264, 292, 298, 337, 561, 567, 1033, 1688], "ζ = 3/4*": [42, 49, 56, 68, 79, 90, 96, 106, 119, 235, 268, 288, 295, 322, 564, 567, 1032, 1718], "ζ = 9/8*": [31, 38, 43, 53, 61, 77, 78, 90, 127, 247, 272, 278, 298, 306, 567, 568, 1031, 1741], "ζ = 3/2": [48, 60, 74, 75, 85, 102, 106, 114, 139, 216, 262, 291, 300, 346, 560, 567, 1034, 1682]}, "(ζ, ζ, 0)": {"ζ = 0": [0, 0, 0, 42, 42, 76, 76, 105, 120, 237, 273, 273, 300, 300, 568, 568, 1032, 1730], "ζ = 1/6*": [42, 62, 67, 74, 82, 89, 94, 113, 113, 223, 270, 288, 298, 324, 563, 567, 1033, 1699], "ζ = 1/4*": [57, 60, 87, 90, 92, 97, 106, 108, 125, 215, 272, 291, 305, 331, 562, 565, 1033, 1680], "ζ = 1/3*": [58, 59, 91, 101, 102, 102, 107, 109, 123, 213, 282, 282, 320, 321, 563, 563, 1034, 1675], "ζ = 1/2": [48, 60, 74, 75, 85, 102, 106, 114, 139, 216, 262, 291, 300, 346, 560, 567, 1034, 1682]}, "(0, 0, ζ)": {"ζ = 0": [0, 0, 0, 42, 42, 76, 76, 105, 120, 237, 273, 273, 300, 300, 568, 568, 1032, 1730], "ζ = 3/8*": [7, 7, 19, 41, 41, 76, 76, 101, 123, 240, 273, 273, 300, 300, 568, 568, 1032, 1734], "ζ = 3/4*": [14, 14, 37, 39, 39, 76, 76, 92, 127, 247, 273, 273, 300, 300, 568, 568, 1031, 1744], "ζ = 9/8*": [20, 20, 36, 36, 52, 76, 76, 81, 131, 254, 274, 274, 299, 299, 568, 568, 1031, 1753], "ζ = 3/2": [23, 23, 34, 34, 61, 74, 76, 76, 133, 257, 274, 274, 299, 299, 568, 568, 1031, 1757]}}, "density_of_states": {"bin_width_cm-1": 100, "percent_of_modes": [33, 17, 21, 7, 0, 11, 0, 0, 0, 0, 6, 0, 0, 0, 0, 0, 4, 2]}, "mean_frequency_cm-1": 335, "mean_frequency_by_element_cm-1": {"Eu": 91, "B": 734, "N": 499, "Br": 94}, "debye_temperature_of_the_mean_frequency_K": 642, "widest_gap_cm-1": 641, "branch_groups": [{"branches": 9, "range_cm-1": [0, 139], "kinetic_energy_percent": {"Eu": 63, "Br": 33}}, {"branches": 5, "range_cm-1": [213, 346], "kinetic_energy_percent": {"N": 74, "B": 18}}, {"branches": 2, "range_cm-1": [560, 568], "kinetic_energy_percent": {"B": 63, "N": 37}}, {"branches": 1, "range_cm-1": [1031, 1034], "kinetic_energy_percent": {"N": 100}}, {"branches": 1, "range_cm-1": [1675, 1757], "kinetic_energy_percent": {"B": 73, "N": 27}}], "zero_point_energy_meV_per_atom": 62.3, "vibrational_free_energy_meV_per_atom": {"50 K": 61, "100 K": 57, "200 K": 38, "298 K": 11, "600 K": -111, "1000 K": -327}, "vibrational_entropy_J_per_K_mol_atoms": {"50 K": 4.9, "100 K": 12.3, "200 K": 23.1, "298 K": 30.7, "600 K": 45.7, "1000 K": 57.6}, "isochoric_heat_capacity_J_per_K_mol_atoms": {"50 K": 8.0, "100 K": 13.1, "200 K": 17.9, "298 K": 20.0, "600 K": 22.7, "1000 K": 23.9}, "isochoric_specific_heat_at_298_K_J_per_g_K": 0.284, "mean_on_site_force_constant_N_per_m": {"Eu": 99, "B": 545, "N": 330, "Br": 43}, "rms_displacement_along_one_axis_at_298_K_Å": {"Eu": 0.106, "B": 0.104, "N": 0.113, "Br": 0.119}, "rms_displacement_along_one_axis_at_0_K_Å": {"Eu": 0.039, "B": 0.062, "N": 0.063, "Br": 0.049}, "rms_displacement_by_axis_at_298_K_Å": {"Eu": {"c": 0.119, "perpendicular to c": 0.098}, "B": {"c": 0.109, "perpendicular to c": 0.102}, "N": {"c": 0.109, "perpendicular to c": 0.115}, "Br": {"c": 0.109, "perpendicular to c": 0.124}}}, "structure": {"cell": {"a": 4.025, "c": 26.604}, "sites": [["Eu", "6c", 0, 0, 0.2513], ["B", "3a", 0, 0, 0], ["N", "6c", 0, 0, 0.0505], ["Br", "3b", 0, 0, 0.5]], "relaxed_in": "r²SCAN", "starting_structure": "a calculated one from the Materials Project"}, "ground_state": {"method": "r²SCAN", "program": "dft", "energy_above_hull_meV_per_atom": 0, "magnetic_order": "ferromagnetic", "kind_of_order_is_decided_in_this_method": false}, "notes_on_the_results": {"notes": ["With so small a gap the electrons are smeared by 0.15 eV, as a metal's are, which can put some of them across it.", "The band gap in r²SCAN is too small for Born charges, so the LO–TO splitting is left out near Γ, and the top of each band of modes may be too low. So may the highest frequency, and any gap between the bands may be too wide or not be real.", "The zone's boundary is listed only where a wave doubles the cell. The softest mode there has 70% of its kinetic energy on Eu and 23% on Br, and moves the atoms mostly perpendicular to c.", "The forces are those of its calculated ferromagnetic order at 0 K.", "The remaining notes are on the crystal's structure and ground state.", "The magnetic order is undecided, since the lowest states are too close to rank with confidence.", "The gap depends on the order: in r²SCAN and on the same k-points, another state, with opposed spins and no net moment, has a gap that is 0.10 eV wider."]}, "run_times": {"this_property": ["r²SCAN single point (6 atoms, 784 k-points, spin-polarised): 35 s on 4 vCPUs (AMD EPYC).", "r²SCAN single point, 29 runs (spin-polarised): from 30 s (6 atoms, 784 k-points) to 3.0 min (12 atoms, 972 k-points) on 16 vCPUs (AMD EPYC), summing to 34 min.", "phonopy, phonon spectrum and thermal properties from given force constants (6 atoms): 2 s on 4 vCPUs (AMD EPYC).", "phonopy, phonon density of states from given force constants (6 atoms): 1 s on 4 vCPUs (AMD EPYC).", "phonopy, phonon dispersion from given force constants (6 atoms): 1 s on 4 vCPUs (AMD EPYC).", "Together these used 9.0 vCPU-hours."]}}